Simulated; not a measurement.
{"material": "Ga(010) on CaMoO₄(001) (scheelite structure)", "family": "metal films on ceramics with which they would react", "design": {"metal": "Ga(010)", "substrate": "CaMoO4(001)"}, "interface": "Ga(010) on CaMoO₄(001) (scheelite structure)", "metal_structure": "α-gallium", "model": "A clean film on a clean face, at 0 K. It is strained to a common cell with at least six of its atoms to a layer, and never to a smaller one or a multiple of that, even where the two lattices match, so it usually meets the face at many different sites. The work of adhesion is the work to part them, or twice the metal's surface energy if that is less. The contact angle follows from it by the Young–Dupré equation.", "method": "r²SCAN+rVV10 with PAW at 450 eV, in the DFT code. The learned potential PET-MAD searched for the face's reconstruction and the film's placing, and DFT relaxed the lowest that it found, with the ceramic's lower half held and the film's outer layers rigid. There is no dipole correction. Each material's crystal and surface energy, and an insulator's band edges, were calculated once beforehand, and aren't among this design's timed runs.", "check_against_measurements": {"summary": "This method failed its check. On 45 pairs that would react, changes in the work of adhesion were 1.3 J/m² from those of liquid drops, mostly read at second hand, where 0.45 was allowed and predicting none gives 0.94. Under half of the large changes had the right sign. The drops' works were divided by 0.78, for temperature. A real drop lies on the products of its reaction, while this film lies on the unreacted crystal. The angle was not scored, and the height and any barrier are unchecked.", "properties": {}}, "known_limit": "The work to part is the strained film's, while the metal's surface energy is the unstrained one. The contact angle, the cap on the work of adhesion and any interface energy therefore mix the two, and may be biased where the strain changes the film's area by over 5%, as it does in this cell. The size of that bias wasn't calculated.", "warnings": ["A barrier below about 1 eV may be no barrier at all, since r²SCAN's Fermi level stops near its own conduction edge, which lies up to 0.8 eV below HSE06's.", "There is no Hubbard U, and no spin unless the metal is a magnet, so electrons that pass to the oxide's cations are poorly described."], "caution": "Some of these results are doubtful; see the notes after them.", "work_of_adhesion_J_per_m2": 0.49, "work_to_part_J_per_m2": 0.49, "work_to_part_before_sides_relax_J_per_m2": 0.77, "work_to_part_by_PET_MAD_J_per_m2": 0.45, "given_back_as_sides_relax_J_per_m2": {"film": 0.08, "ceramic": 0.19}, "contact_angle_degrees": 129, "metal_surface_energy_J_per_m2": 1.32, "ceramic_surface_energy_mean_of_both_faces_J_per_m2": 0.72, "first_layer_above_highest_ceramic_atom_angstrom": 1.91, "first_layer_to_nearest_ceramic_atom": {"Ga–O": {"least_angstrom": 2.03, "mean_angstrom": 2.58, "film_atoms": 10, "film_atoms_near_the_least": 5, "near_means_within_angstrom": 0.35}, "Ga–Ca": {"least_angstrom": 3.06, "mean_angstrom": 3.69, "film_atoms": 10, "film_atoms_near_the_least": 4, "near_means_within_angstrom": 0.35}, "Ga–Mo": {"least_angstrom": 3.42, "mean_angstrom": 3.75, "film_atoms": 10, "film_atoms_near_the_least": 7, "near_means_within_angstrom": 0.35}}, "in_the_top_angstrom_of_a_cell_of_the_bare_face": "2 O and 1 Mo", "area_angstrom2": 108.2, "film_principal_strains": [0.0431, 0.0361], "angle_as_laid_between_film_shortest_in_plane_bond_and_face_shortest_repeat_degrees": 6.9, "k_mesh": [3, 3, 1], "electron_barrier_with_HSE06_edges_eV": 0.53, "ceramic_HSE06_gap_on_its_mesh_eV": 4.86, "barrier_range_over_the_middle_atoms_eV": 0.25, "barrier_definition": "The bulk's HSE06 conduction edge, lined up on the electrostatic potential at the slab's middle atoms, less the slab's r²SCAN+rVV10 Fermi level. The range is the span of those atoms' line-ups. That span is between single sites of a thin, relaxed slab, and isn't the mean's error. In 173 test designs the innermost atoms alone moved the mean by at most about 0.25 eV.", "bulk_HSE06_and_r2SCAN_edges_seconds_on_16_CPUs": 61, "crystals": ["CaMoO₄ is indexed in I41/a, with a = 5.202 Å, c = 11.306 Å, as DFT relaxed it. It started from the Crystallography Open Database's entry 1570754, which PET-MAD relaxed first.", "Ga is indexed in Cmce, with a = 4.461 Å, b = 7.564 Å, c = 4.491 Å, as DFT relaxed it."], "structure_relaxed_by_PET_MAD": {"cell_angstrom": [[10.404, 0.0, 0.0], [0.0, 10.404, 0.0], [0.0, 0.0, 32.368]], "elements": ["O", "O", "O", "O", "O", "O", "O", "O", "Ca", "Ca", "Ca", "Ca", "Mo", "Mo", "Mo", "Mo", "O", "O", "O", "O", "O", "O", "O", "O", "O", "O", "O", "O", "O", "O", "O", "O", "Ca", "Ca", "Ca", "Ca", "Mo", "Mo", "Mo", "Mo", "O", "O", "O", "O", "O", "O", "O", "O", "O", "O", "O", "O", "O", "O", "O", "O", "Ca", "Ca", "Ca", "Ca", "Mo", "Mo", "Mo", "Mo", "O", "O", "O", "O", "O", "O", "O", "O", "O", "O", "O", "O", "O", "O", "O", "O", "Ca", "Ca", "Ca", "Ca", "Mo", "Mo", "Mo", "Mo", "O", "O", "O", "O", "O", "O", "O", "O", "Ga", "Ga", "Ga", "Ga", "Ga", "Ga", "Ga", "Ga", "Ga", "Ga", "Ga", "Ga", "Ga", "Ga", "Ga", "Ga", "Ga", "Ga", "Ga", "Ga", "Ga", "Ga", "Ga", "Ga", "Ga", "Ga", "Ga", "Ga", "Ga", "Ga", "Ga", "Ga", "Ga", "Ga", "Ga", "Ga", "Ga", "Ga", "Ga", "Ga", "Ga", "Ga", "Ga", "Ga", "Ga", "Ga", "Ga", "Ga", "Ga", "Ga", "Ga", "Ga", "Ga", "Ga", "Ga", "Ga", "Ga", "Ga", "Ga", "Ga"], "positions_angstrom": [[0.867, 3.76, 5.501], [0.867, 8.962, 5.501], [6.069, 3.76, 5.501], [6.069, 8.962, 5.501], [4.338, 1.443, 5.5], [4.338, 6.645, 5.5], [9.54, 1.443, 5.5], [9.54, 6.645, 5.5], [2.602, -0.0, 6.517], [2.602, 5.202, 6.517], [7.804, -0.0, 6.517], [7.804, 5.202, 6.517], [0.002, 2.601, 6.484], [0.002, 7.803, 6.484], [5.204, 2.601, 6.484], [5.204, 7.803, 6.484], [3.912, 3.489, 7.385], [3.912, 8.691, 7.385], [9.114, 3.489, 7.385], [9.114, 8.691, 7.385], [1.293, 1.712, 7.385], [1.293, 6.914, 7.385], [6.495, 1.712, 7.385], [6.495, 6.914, 7.385], [1.252, 4.361, 8.304], [1.252, 9.563, 8.304], [6.454, 4.361, 8.304], [6.454, 9.563, 8.304], [3.952, 0.84, 8.304], [3.952, 6.042, 8.304], [9.154, 0.84, 8.304], [9.154, 6.042, 8.304], [2.602, 2.601, 9.239], [2.602, 7.803, 9.239], [7.804, 2.601, 9.239], [7.804, 7.803, 9.239], [0.001, 10.404, 9.254], [0.001, 5.202, 9.254], [5.203, 10.404, 9.254], [5.203, 5.202, 9.254], [4.408, 3.94, 10.218], [4.408, 9.142, 10.218], [9.61, 3.94, 10.218], [9.61, 9.142, 10.218], [0.794, 1.262, 10.218], [0.794, 6.464, 10.218], [5.996, 1.262, 10.218], [5.996, 6.464, 10.218], [3.408, 1.249, 11.168], [3.406, 6.446, 11.223], [8.601, 1.264, 11.226], [8.606, 6.451, 11.171], [1.8, 3.935, 11.241], [1.79, 9.174, 11.175], [6.995, 3.957, 11.157], [7.005, 9.157, 11.217], [-0.006, 2.596, 12.078], [-0.007, 7.8, 12.039], [5.209, 2.6, 12.042], [5.208, 7.8, 12.063], [2.607, 10.411, 12.13], [2.603, 5.198, 12.178], [7.805, 10.407, 12.172], [7.799, 5.198, 12.119], [3.803, 4.331, 13.192], [3.849, 9.537, 13.081], [9.046, 4.331, 13.08], [9.049, 9.56, 13.14], [1.4, 0.899, 13.133], [1.358, 6.037, 13.151], [6.575, 0.848, 13.167], [6.565, 6.068, 13.092], [1.311, 3.408, 14.216], [1.278, 8.686, 13.94], [6.478, 3.499, 13.941], [6.529, 8.638, 14.077], [3.966, 1.719, 13.96], [3.863, 6.949, 14.067], [9.05, 1.744, 14.119], [9.13, 6.936, 13.982], [0.005, 10.423, 14.858], [-0.008, 5.188, 14.874], [5.22, 10.381, 14.884], [5.19, 5.226, 14.89], [2.674, 2.491, 14.914], [2.572, 7.887, 14.875], [7.756, 2.703, 14.901], [7.822, 7.721, 14.906], [2.026, 1.188, 15.962], [1.628, 6.853, 16.045], [6.788, 1.761, 16.122], [7.077, 6.47, 15.848], [3.605, 3.49, 16.126], [3.323, 9.144, 15.804], [8.517, 3.965, 15.821], [8.73, 8.81, 16.058], [16.186, 9.052, 17.718], [9.977, 11.331, 17.78], [8.013, 15.161, 18.711], [14.284, 13.382, 18.085], [12.09, 17.272, 18.067], [8.685, 8.947, 18.064], [12.682, 11.103, 18.066], [10.573, 14.93, 17.932], [16.902, 12.877, 18.071], [14.955, 17.117, 17.722], [15.122, 11.018, 19.269], [8.956, 12.903, 19.478], [6.891, 17.557, 19.246], [13.084, 15.318, 19.322], [11.164, 9.2, 19.205], [7.391, 10.757, 19.305], [11.65, 13.074, 19.351], [9.66, 17.192, 19.261], [15.826, 15.239, 19.338], [13.827, 8.661, 19.199], [7.909, 10.171, 21.661], [12.071, 12.251, 21.661], [9.99, 16.413, 21.661], [16.232, 14.332, 21.661], [14.152, 8.09, 21.661], [16.919, 7.757, 21.661], [10.676, 9.838, 21.661], [8.596, 13.999, 21.661], [14.838, 11.919, 21.661], [12.757, 16.08, 21.661], [6.869, 12.251, 23.086], [11.03, 14.332, 23.086], [8.95, 8.09, 23.086], [15.192, 16.413, 23.086], [13.111, 10.171, 23.086], [15.878, 9.838, 23.086], [9.636, 11.919, 23.086], [7.555, 16.08, 23.086], [13.798, 13.999, 23.086], [11.717, 7.757, 23.086], [16.232, 9.13, 25.443], [9.99, 11.211, 25.443], [7.909, 15.373, 25.443], [14.152, 13.292, 25.443], [12.071, 17.453, 25.443], [8.596, 8.797, 25.443], [12.757, 10.878, 25.443], [10.676, 15.04, 25.443], [16.919, 12.959, 25.443], [14.838, 17.121, 25.443], [15.192, 11.211, 26.868], [8.95, 13.292, 26.868], [6.869, 17.453, 26.868], [13.111, 15.373, 26.868], [11.03, 9.13, 26.868], [7.555, 10.878, 26.868], [11.717, 12.959, 26.868], [9.636, 17.121, 26.868], [15.878, 15.04, 26.868], [13.798, 8.797, 26.868]]}, "structure_relaxed_by_DFT": {"cell_angstrom": [[10.404, 0.0, 0.0], [0.0, 10.404, 0.0], [0.0, 0.0, 32.368]], "elements": ["O", "O", "O", "O", "O", "O", "O", "O", "Ca", "Ca", "Ca", "Ca", "Mo", "Mo", "Mo", "Mo", "O", "O", "O", "O", "O", "O", "O", "O", "O", "O", "O", "O", "O", "O", "O", "O", "Ca", "Ca", "Ca", "Ca", "Mo", "Mo", "Mo", "Mo", "O", "O", "O", "O", "O", "O", "O", "O", "O", "O", "O", "O", "O", "O", "O", "O", "Ca", "Ca", "Ca", "Ca", "Mo", "Mo", "Mo", "Mo", "O", "O", "O", "O", "O", "O", "O", "O", "O", "O", "O", "O", "O", "O", "O", "O", "Ca", "Ca", "Ca", "Ca", "Mo", "Mo", "Mo", "Mo", "O", "O", "O", "O", "O", "O", "O", "O", "Ga", "Ga", "Ga", "Ga", "Ga", "Ga", "Ga", "Ga", "Ga", "Ga", "Ga", "Ga", "Ga", "Ga", "Ga", "Ga", "Ga", "Ga", "Ga", "Ga", "Ga", "Ga", "Ga", "Ga", "Ga", "Ga", "Ga", "Ga", "Ga", "Ga", "Ga", "Ga", "Ga", "Ga", "Ga", "Ga", "Ga", "Ga", "Ga", "Ga", "Ga", "Ga", "Ga", "Ga", "Ga", "Ga", "Ga", "Ga", "Ga", "Ga", "Ga", "Ga", "Ga", "Ga", "Ga", "Ga", "Ga", "Ga", "Ga", "Ga"], "positions_angstrom": [[0.867, 3.76, 5.501], [0.867, 8.962, 5.501], [6.069, 3.76, 5.501], [6.069, 8.962, 5.501], [4.338, 1.443, 5.5], [4.338, 6.645, 5.5], [9.54, 1.443, 5.5], [9.54, 6.645, 5.5], [2.602, -0.0, 6.517], [2.602, 5.202, 6.517], [7.804, -0.0, 6.517], [7.804, 5.202, 6.517], [0.002, 2.601, 6.484], [0.002, 7.803, 6.484], [5.204, 2.601, 6.484], [5.204, 7.803, 6.484], [3.912, 3.489, 7.385], [3.912, 8.691, 7.385], [9.114, 3.489, 7.385], [9.114, 8.691, 7.385], [1.293, 1.712, 7.385], [1.293, 6.914, 7.385], [6.495, 1.712, 7.385], [6.495, 6.914, 7.385], [1.252, 4.361, 8.304], [1.252, 9.563, 8.304], [6.454, 4.361, 8.304], [6.454, 9.563, 8.304], [3.952, 0.84, 8.304], [3.952, 6.042, 8.304], [9.154, 0.84, 8.304], [9.154, 6.042, 8.304], [2.602, 2.601, 9.239], [2.602, 7.803, 9.239], [7.804, 2.601, 9.239], [7.804, 7.803, 9.239], [0.001, 10.404, 9.254], [0.001, 5.202, 9.254], [5.203, 10.404, 9.254], [5.203, 5.202, 9.254], [4.408, 3.94, 10.218], [4.408, 9.142, 10.218], [9.61, 3.94, 10.218], [9.61, 9.142, 10.218], [0.794, 1.262, 10.218], [0.794, 6.464, 10.218], [5.996, 1.262, 10.218], [5.996, 6.464, 10.218], [3.417, 1.222, 11.088], [3.41, 6.422, 11.161], [8.606, 1.249, 11.151], [8.599, 6.43, 11.107], [1.795, 3.947, 11.172], [1.795, 9.192, 11.106], [6.995, 3.97, 11.094], [7.003, 9.167, 11.152], [0.001, 2.6, 12.109], [-0.006, 7.794, 12.052], [5.216, 2.593, 12.056], [5.212, 7.791, 12.086], [2.625, 10.404, 12.094], [2.599, 5.191, 12.144], [7.814, 10.404, 12.128], [7.796, 5.195, 12.091], [3.777, 4.281, 13.144], [3.867, 9.51, 13.015], [9.046, 4.322, 13.025], [9.057, 9.542, 13.071], [1.419, 0.919, 13.068], [1.345, 6.036, 13.088], [6.59, 0.849, 13.111], [6.551, 6.064, 13.039], [1.252, 3.432, 14.115], [1.317, 8.713, 13.81], [6.51, 3.521, 13.843], [6.515, 8.648, 13.987], [3.969, 1.651, 13.817], [3.862, 6.891, 13.952], [9.073, 1.703, 13.997], [9.092, 6.892, 13.858], [0.033, 10.4, 14.796], [-0.02, 5.202, 14.846], [5.216, 10.398, 14.854], [5.175, 5.177, 14.873], [2.658, 2.482, 14.737], [2.581, 7.86, 14.769], [7.781, 2.676, 14.797], [7.8, 7.699, 14.811], [2.018, 1.17, 15.818], [1.555, 6.869, 15.901], [6.792, 1.747, 15.986], [7.055, 6.457, 15.768], [3.601, 3.457, 15.966], [3.338, 9.104, 15.714], [8.571, 3.905, 15.744], [8.761, 8.761, 15.926], [16.184, 9.028, 17.631], [9.922, 11.245, 17.69], [7.976, 15.143, 18.568], [14.243, 13.305, 17.916], [12.079, 17.275, 17.935], [8.594, 8.946, 17.938], [12.646, 11.094, 17.818], [10.577, 15.021, 17.953], [16.87, 12.956, 17.965], [14.861, 17.158, 17.568], [15.103, 11.034, 19.05], [9.003, 12.925, 19.285], [6.874, 17.492, 19.061], [13.185, 15.303, 19.137], [11.118, 9.17, 19.019], [7.335, 10.839, 19.127], [11.673, 13.07, 19.117], [9.611, 17.236, 19.08], [15.799, 15.245, 19.106], [13.743, 8.759, 19.006], [7.891, 10.185, 21.447], [12.053, 12.266, 21.447], [9.972, 16.428, 21.447], [16.215, 14.347, 21.447], [14.134, 8.104, 21.447], [16.901, 7.772, 21.447], [10.659, 9.852, 21.447], [8.578, 14.014, 21.447], [14.82, 11.933, 21.447], [12.74, 16.095, 21.447], [6.851, 12.266, 22.872], [11.012, 14.347, 22.872], [8.932, 8.104, 22.872], [15.174, 16.428, 22.872], [13.093, 10.185, 22.872], [15.861, 9.852, 22.872], [9.618, 11.933, 22.872], [7.538, 16.095, 22.872], [13.78, 14.014, 22.872], [11.699, 7.772, 22.872], [16.215, 9.145, 25.229], [9.972, 11.226, 25.229], [7.891, 15.387, 25.229], [14.134, 13.306, 25.229], [12.053, 17.468, 25.229], [8.578, 8.812, 25.229], [12.74, 10.893, 25.229], [10.659, 15.054, 25.229], [16.901, 12.974, 25.229], [14.82, 17.135, 25.229], [15.174, 11.226, 26.654], [8.932, 13.306, 26.654], [6.851, 17.468, 26.654], [13.093, 15.387, 26.654], [11.012, 9.145, 26.654], [7.538, 10.893, 26.654], [11.699, 12.974, 26.654], [9.618, 17.135, 26.654], [15.861, 15.054, 26.654], [13.78, 8.812, 26.654]]}, "notes_on_the_results": {"warnings": ["Ga(010) is a costly face of α-Ga (1.32 J/m², against 0.75 for (100) by the same method), so it overstates how strongly gallium can hold.", "By PET-MAD's energies of known phases, these two would react, by 0.12 eV an atom. This is their contact before any new phase has grown."]}, "run_times": ["search of a film's placings with PET-MAD (156 atoms): 209 s on 16 vCPUs (AMD EPYC).", "r²SCAN+rVV10 relaxation of a slab, 5 runs (60 to 156 atoms): 83 to 1,190 s each on 16 vCPUs (Intel Xeon).", "r²SCAN+rVV10 levels of a slab (156 atoms): 372 s on 16 vCPUs (Intel Xeon)."]}